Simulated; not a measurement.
{"what": "The least recoil energy that knocks AlF off a surface, as in sputtering and in the ion step of plasma atomic layer etching", "surface": "bare Al(110), then modified (added F: 8 in the cell, or 8.9 per nm²)", "kick": "It's given to the group AlF, led by its Al, with ligands that it shared with its neighbours, along the outward normal. All its atoms get the same velocity, whereas a real collision usually hits one. Of a recoil of the Al alone, only 59% would be the motion of the group as a whole, so its threshold could be quite different.", "series": "Other records change the material, its ending, the modifier, its coverage, the kicked atoms or the angle.", "method": "Born–Oppenheimer molecular dynamics in plane-wave PAW DFT, with r²SCAN in VASP, a cutoff of 400 eV and no dipole correction. It has a shifted 2×2 mesh, Gaussian smearing of 0.2 eV, whose free energy it follows, and the PAW files Al and F.", "search": "The kicked atoms are given one common velocity, and the rest start still, at 0 K. Velocity Verlet moves them on VASP's forces, with no thermostat and a time step that keeps each move under about 0.1 Å. As bonds stretch, the electrons are solved again from spin-polarised starts, and a lower state is taken. A trial near the threshold then goes back to about where that state became the lower. The energy that it still gains is added to the outward motion of the kicked atoms and their ligands. A trial ends once the leading atom has turned back, or has come clear, with whatever it carries, by 2.5 Å more than the covalent radii's sum and at least 4 Å, or by 0.8 Å less once it's over the whole slab and pulled by under 0.2 eV/Å. One that does neither in 1.6 ps or 700 steps, or that nears the slab's next image, counts as not leaving. One that is clear counts as leaving if it has energy to spare. That is its kinetic energy along the normal, less the binding that remains and the numerical drift of the total energy, of which a hot molecule, or one with atoms that weren't kicked, is charged only its rise's share. The binding comes from the slab and the fragment calculated apart, each neutral and as it stands. Kicks are tried until one that takes it off and one that doesn't lie within 6%. That assumes that a stronger kick never does less, which can fail where the atom runs into others or can take them with it. Where that seemed likely, a weaker kick was tried too.", "limits": "This is one site and one direction, and counts only the first flight. What leaves is taken to be neutral, and the electrons stay in their lowest state that was found. Their total spin is free to change, which a real flight may be too quick for, and would then cost more. There are no vibrations, which would spread the threshold, and no spin–orbit coupling, which would lower it for a heavy open-shell atom. It isn't the ion energy at which sputtering begins, since an ion passes on only part of its energy, and that has to be turned outwards.", "check_against_measurements": "Three thresholds in r²SCAN were checked against electron-beam damage. A threshold's largest part is the energy to free an atom, which was checked by 24 elements' cohesive energies, without zero-point or spin–orbit terms. In r²SCAN those are a mean of 0.36 eV (6%) off, and the differences between elements 0.51 eV (25%), of which 94% have the right sign. The three thresholds meet the marks that were set beforehand, but those differences miss theirs, of 20%, so a comparison between elemental solids is rough. Al's own cohesive energy is 3.61 eV, 6.5% over the measured one (Kittel, 2005). Its bonds to other elements weren't checked.", "slab": "Al₆₄F₈, over 90 Å². The slab was cut from the bulk crystal, with 8 atomic layers. The lowest 3 are held at the bulk's places. The modified layer is the lowest, in r²SCAN+rVV10 in our DFT code, of those that learned potentials proposed after 11,234 trial structures. A plasma leaves a layer that is less ordered, and often thicker. Its lattice is r²SCAN+rVV10's, from our DFT code. Its free atoms were relaxed in r²SCAN in VASP, to a largest force of 0.03 eV/Å.", "threshold_in_r²SCAN": {"eV": 5.88, "between_eV": [5.734, 6.032], "found": "as the middle of those two kicks, to within 2.5%", "the_Al_leaves_just_above_it_as": "AlF", "ratio_to_the_frozen_removal_energy": 1.29, "note": "After a kick of 5.734 eV, AlF turns back, with any bonds to the slab stretched far or broken. It then still has 0.5 eV of sideways motion, and wasn't followed further, so it might bounce off, and a kick under this threshold remove it in the end."}, "the_kicked_atoms": {"about": "In r²SCAN, before the kick. Bonds are judged by distance, up to 1.25 times the covalent radii's sum, but none is counted between a compound's cations, and only one for an H on a non-metal. Bader's charges scatter by about 0.1 e between like atoms.", "kicked_mass_Da": 46.0, "depth_of_the_Al_under_the_highest_atom_Å": 4.31, "bonds_to_the_rest_Å": {"Al–Al": [2.73, 2.75, 2.77, 2.77, 2.79, 2.82, 2.9], "F–Al": [1.8]}, "bonds_within_the_group_Å": {"Al–F": [1.84]}, "in_the_way": "Going straight, a kicked Al would pass 1.68 Å from Al 41. They're 3.33 Å apart at rest, and their covalent radii sum to 2.42. So it probably has to squeeze past, and the threshold may not be a measure of its bonds alone.", "Bader_charges_e": {"the_kicked_Al": 0.41, "the_whole_group": -0.51, "mean_of_the_atoms_that_hold_it": {"Al": 0.4}}}, "frozen_removal_energy": {"about": "The energy to take the kicked atoms far away with every atom frozen, theirs and the slab's, as single points on the r²SCAN structure. The slab and the free atoms are each neutral, and each the lowest that a few starting spins led to. The other methods start from r²SCAN's electronic states, and only rVV10 has long-range dispersion. Nothing relaxes, so it's more than a desorption energy.", "eV": {"r²SCAN": 4.57, "r²SCAN+rVV10": 4.77, "PBEsol": 4.34, "RPBE": 3.42}, "the_methods": "agree that it costs energy", "spread_eV": 1.35, "spread_%_of_r²SCAN's": 29.6, "moments_in_r²SCAN_μB": {"free AlF": 0, "the slab that is left": 0.12}}, "trials_in_r²SCAN": [{"kick_eV": 5.734, "outcome": "the Al turned back, while still moving fast sideways", "after_fs": 333, "steps_calculated": 108, "highest_rise_of_the_group's_centre_Å": 3.15, "drift_of_the_total_energy_%_of_the_kick": 0.2}, {"kick_eV": 6.032, "outcome": "AlF leaves", "after_fs": 651, "steps_calculated": 206, "highest_rise_of_the_group's_centre_Å": 7.47, "kinetic_energy_along_the_normal_eV": 0.58, "binding_that_remains_eV": 0.08, "spare_eV": 0.52, "drift_of_the_total_energy_%_of_the_kick": -0.6}, {"kick_eV": 6.345, "outcome": "AlF leaves", "after_fs": 581, "steps_calculated": 186, "highest_rise_of_the_group's_centre_Å": 7.84, "kinetic_energy_along_the_normal_eV": 0.4, "binding_that_remains_eV": 0.05, "spare_eV": 0.34, "drift_of_the_total_energy_%_of_the_kick": 0.1}, {"kick_eV": 6.694, "outcome": "AlF leaves", "after_fs": 209, "steps_calculated": 76, "highest_rise_of_the_group's_centre_Å": 4.34, "kinetic_energy_along_the_normal_eV": 0.38, "binding_that_remains_eV": 0.03, "spare_eV": 0.34, "drift_of_the_total_energy_%_of_the_kick": 0.3}], "the_slowest_flight_that_left": {"about": "In r²SCAN, after the kick of 6.032 eV. The rise, the kinetic energy and the pull are along the normal, for the centre of mass of the kicked atoms with any ligands that hung on them, less any that have broken away. Their moment is that within the PAW spheres, which hold only part of it.", "columns": ["fs", "rise_Å", "kinetic_energy_eV", "the_cell's_potential_energy_eV", "pull_back_eV_per_Å", "moment_μB"], "rows": [[10.34, 0.5, 4.8, 1.01, 4.31, 0.0], [25.31, 1.07, 2.45, 2.38, 3.56, 0.0], [43.96, 1.56, 1.15, 3.05, 1.67, 0.0], [69.39, 2.04, 0.64, 3.43, 0.64, 0.0], [102.06, 2.52, 0.41, 3.75, 0.37, 0.0], [144.56, 3.01, 0.24, 3.91, 0.34, 0.0], [206.67, 3.5, 0.09, 4.2, 0.27, 0.0], [321.09, 4.0, 0.02, 4.46, -0.01, 0.0], [422.43, 4.51, 0.16, 4.69, -0.28, 0.0], [474.73, 5.02, 0.3, 4.76, -0.22, 0.0], [517.23, 5.51, 0.34, 4.56, -0.08, 0.0], [559.73, 6.04, 0.45, 4.41, -0.42, 0.0], [592.42, 6.53, 0.61, 4.32, -0.16, 0.0], [621.84, 7.01, 0.61, 4.25, 0.09, 0.0]], "hardest_pull_eV_per_Å": 4.42, "at_a_rise_of_Å": 0.59, "as_AlF_comes_clear": {"angle_from_the_normal_deg": 9, "kinetic_energy_of_its_sideways_motion_eV": 0.01, "kinetic_energy_of_its_rotation_and_vibration_eV": 0.15, "kinetic_energy_of_the_slab_eV": 0.88, "largest_move_of_an_atom_of_the_slab_Å": 2.95}}, "tests_of_the_method": {"The frozen removal energy in r²SCAN on a shifted 3×4 mesh": {"eV": 4.51, "difference_eV": -0.06, "difference_%": -1.2}}, "structure": {"about": "In Å, with atoms counted from 0.", "cell": [[11.281, 0.0, 0.0], [0.0, 7.977, 0.0], [0.0, 0.0, 28.1]], "symbols": ["Al", "Al", "Al", "Al", "Al", "Al", "Al", "Al", "Al", "Al", "Al", "Al", "Al", "Al", "Al", "Al", "Al", "Al", "Al", "Al", "Al", "Al", "Al", "Al", "Al", "Al", "Al", "Al", "Al", "Al", "Al", "Al", "Al", "Al", "Al", "Al", "Al", "Al", "Al", "Al", "Al", "Al", "Al", "Al", "F", "Al", "Al", "Al", "Al", "Al", "Al", "Al", "Al", "Al", "Al", "Al", "Al", "Al", "Al", "Al", "Al", "Al", "Al", "Al", "Al", "F", "F", "F", "F", "F", "F", "F"], "positions": [[1.41, 1.994, 2.0], [1.41, 5.983, 2.0], [4.23, 1.994, 2.0], [4.23, 5.983, 2.0], [7.051, 1.994, 2.0], [7.051, 5.983, 2.0], [9.871, 1.994, 2.0], [9.871, 5.983, 2.0], [2.82, 3.988, 3.41], [2.82, 0.0, 3.41], [5.64, 3.988, 3.41], [5.64, 0.0, 3.41], [8.461, 3.988, 3.41], [8.461, 0.0, 3.41], [0.0, 3.988, 3.41], [0.0, 0.0, 3.41], [4.23, 5.983, 4.82], [4.23, 1.994, 4.82], [7.051, 5.983, 4.82], [7.051, 1.994, 4.82], [9.871, 5.983, 4.82], [9.871, 1.994, 4.82], [1.41, 5.983, 4.82], [1.41, 1.994, 4.82], [5.645, 0.001, 6.266], [8.454, 0.0, 6.25], [-0.003, 0.003, 6.232], [2.824, 0.003, 6.25], [7.038, 1.996, 7.754], [9.866, 1.996, 7.718], [1.411, 1.995, 7.699], [4.245, 1.996, 7.743], [8.43, 3.983, 9.148], [0.003, 3.973, 9.094], [2.844, 3.972, 9.121], [5.642, 3.985, 9.183], [9.875, 5.984, 10.55], [1.393, 5.983, 10.575], [4.261, 5.983, 10.639], [7.034, 5.984, 10.681], [-0.057, -0.057, 11.917], [1.514, 0.551, 14.794], [2.847, -0.061, 11.87], [8.472, -0.005, 11.878], [0.277, -0.2, 13.721], [5.645, 3.99, 6.266], [8.454, 3.991, 6.25], [-0.003, 3.987, 6.232], [2.824, 3.988, 6.25], [7.04, 5.984, 7.756], [9.872, 5.984, 7.714], [1.411, 5.985, 7.695], [4.239, 5.984, 7.745], [8.43, 7.986, 9.148], [0.003, 7.995, 9.095], [2.844, 7.996, 9.122], [5.642, 7.984, 9.183], [9.902, 9.972, 10.604], [1.402, 9.97, 10.724], [4.228, 9.971, 10.69], [7.034, 9.973, 10.696], [-0.056, 4.045, 11.916], [1.513, 3.416, 14.791], [2.847, 4.049, 11.868], [8.472, 3.998, 11.878], [1.501, 4.207, 16.222], [2.754, 4.126, 13.69], [0.276, 4.173, 13.721], [0.388, 1.983, 14.849], [2.755, -0.156, 13.691], [2.633, 1.984, 14.903], [1.502, -0.255, 16.215]], "held_atoms": [0, 1, 2, 3, 4, 5, 6, 7, 8, 9, 10, 11, 12, 13, 14, 15, 16, 17, 18, 19, 20, 21, 22, 23], "kicked_atoms": [40, 44], "direction_of_the_kick": [0, 0, 1], "moves_of_over_0.2_Å_by_the_end_of_the_trial_at_6.032_eV": {"Al 40": [-7.04, -2.9, 8.82], "Al 41": [0.75, 1.5, 1.98], "Al 42": [-0.12, 0.1, -0.2], "F 44": [-7.41, -3.54, 5.55], "Al 58": [0.09, 0.08, -0.27], "Al 61": [0.14, -0.09, -0.17], "Al 62": [-0.01, 0.43, 0.0], "Al 63": [0.27, -0.05, 0.06], "F 65": [-0.74, 1.04, -1.03], "F 66": [0.16, -0.33, 0.12], "F 67": [0.2, -0.58, -0.29], "F 68": [0.55, 0.34, 0.72], "F 69": [0.88, 1.4, 2.45], "F 70": [0.0, 1.68, 1.36], "F 71": [0.0, 1.99, 2.0]}}, "run_times": ["r²SCAN relaxation in VASP (72 atoms): 1,061 s on 32 vCPUs (Intel Xeon).", "single point in VASP (r²SCAN), 7 runs (70 to 72 atoms): 159 to 701 s each on 32 vCPUs (AMD EPYC, Intel Xeon).", "single points of a free atom or molecule in VASP, in several spin states (r²SCAN), 4 runs (2 atoms): 38 to 97 s each on 16 vCPUs (AMD EPYC).", "a leg of a r²SCAN trajectory in VASP, 6 runs (72 atoms): 4,253 to 9,276 s each on 32 vCPUs (AMD EPYC).", "single points in VASP (r²SCAN, r²SCAN+rVV10, PBEsol, RPBE), 2 runs (70 to 72 atoms): 179 to 324 s each on 32 vCPUs (AMD EPYC).", "single points of a free atom or molecule in VASP, in several spin states (r²SCAN, r²SCAN+rVV10, PBEsol, RPBE) (2 atoms): 58 s on 16 vCPUs (AMD EPYC).", "r²SCAN single point in VASP, with Bader's charges by critic2 (72 atoms): 197 s on 32 vCPUs (Intel Xeon)."]}